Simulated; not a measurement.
{"formula": "CrNbO4", "space_group": "C2/m", "property": "infrared spectrum", "method": {"name": "r²SCAN+U (U = 1 eV on Cr), from the harmonic vibrations at Γ and the Born charges, with those charges from Berry phases, and with the electronic permittivity in HSE06", "program": "dft", "known_error": "In our tests of r²SCAN on 200 measured infrared and Raman lines of 41 crystals, half of the frequencies were within 1.6% and nine in ten within 7%, soft ones worst, but no intensity was compared with a measurement; none of those tests was on a magnet."}, "notes": ["By symmetry, the optical modes are 12Ag + 6Bg, seen in Raman spectra alone; and 5Au + 10Bu, seen in infrared spectra alone.", "Only a few kinds of bond are examined in naming a mode's motion, so it may also stretch others.", "The lines are at their harmonic, transverse frequencies. Stability away from Γ wasn't calculated. Intensities are areas, averaged over directions and for a mole of the formula as it's written. A relative one has the largest as 100, and is null where symmetry forbids the line. Brackets give the direction of the field that is absorbed. Only the main shares of the kinetic energy are given.", "The remaining notes are on the crystal's structure and ground state.", "In our tests on oxides, the gap in r²SCAN with a U missed measured ones by 0.5 eV on average, and was about as often too wide as too narrow.", "r²SCAN+U can choose the wrong magnetic order, or give one to a crystal that really has none."], "caution": "Some of these results are doubtful; see the notes after them.", "values": {"infrared_active_lines": 15, "strongest_line_cm-1": 492, "its_intensity_km_per_mol": 2426, "total_intensity_km_per_mol": 7683, "highest_polar_longitudinal_frequency_cm-1": 1001, "lines": [{"frequency_cm-1": 109, "symmetry": "Bg", "relative_intensity": null, "raman_active": true, "kinetic_energy": "Nb 90%"}, {"frequency_cm-1": 162, "symmetry": "Ag", "relative_intensity": null, "raman_active": true, "kinetic_energy": "Nb 62%, O 32%"}, {"frequency_cm-1": 171, "symmetry": "Ag", "relative_intensity": null, "raman_active": true, "kinetic_energy": "O 51%, Cr 29%, Nb 20%"}, {"frequency_cm-1": 177, "symmetry": "Au (∥ b)", "relative_intensity": 10, "raman_active": false, "kinetic_energy": "Nb 49%, Cr 39%"}, {"frequency_cm-1": 212, "symmetry": "Bg", "relative_intensity": null, "raman_active": true, "kinetic_energy": "O 73%, Cr 27%"}, {"frequency_cm-1": 217, "symmetry": "Ag", "relative_intensity": null, "raman_active": true, "kinetic_energy": "Nb 47%, O 38%, Cr 15%"}, {"frequency_cm-1": 246, "symmetry": "Bu (⊥ b)", "relative_intensity": 2, "raman_active": false, "kinetic_energy": "O 80%"}, {"frequency_cm-1": 268, "symmetry": "Au (∥ b)", "relative_intensity": 0, "raman_active": false, "kinetic_energy": "O 98%"}, {"frequency_cm-1": 272, "symmetry": "Bg", "relative_intensity": null, "raman_active": true, "kinetic_energy": "O 93%"}, {"frequency_cm-1": 293, "symmetry": "Bu (⊥ b)", "relative_intensity": 3, "raman_active": false, "kinetic_energy": "O 53%, Cr 39%"}, {"frequency_cm-1": 294, "symmetry": "Au (∥ b)", "relative_intensity": 9, "raman_active": false, "kinetic_energy": "O 83%"}, {"frequency_cm-1": 299, "symmetry": "Bg", "relative_intensity": null, "raman_active": true, "kinetic_energy": "Cr 55%, O 40%"}, {"frequency_cm-1": 307, "symmetry": "Ag", "relative_intensity": null, "raman_active": true, "kinetic_energy": "O 63%, Cr 31%"}, {"frequency_cm-1": 316, "symmetry": "Bu (⊥ b)", "relative_intensity": 5, "raman_active": false, "kinetic_energy": "O 61%, Nb 25%"}, {"frequency_cm-1": 334, "symmetry": "Bu (⊥ b)", "relative_intensity": 9, "raman_active": false, "kinetic_energy": "O 96%"}, {"frequency_cm-1": 368, "symmetry": "Ag", "relative_intensity": null, "raman_active": true, "kinetic_energy": "O 56%, Cr 37%"}, {"frequency_cm-1": 378, "symmetry": "Bu (⊥ b)", "relative_intensity": 5, "raman_active": false, "kinetic_energy": "Nb 43%, Cr 34%, O 22%"}, {"frequency_cm-1": 403, "symmetry": "Ag", "relative_intensity": null, "raman_active": true, "kinetic_energy": "Cr 62%, Nb 20%, O 19%"}, {"frequency_cm-1": 426, "symmetry": "Ag", "relative_intensity": null, "raman_active": true, "kinetic_energy": "O 86%"}, {"frequency_cm-1": 445, "symmetry": "Bu (⊥ b)", "relative_intensity": 45, "raman_active": false, "kinetic_energy": "O 71%, Cr 26%"}, {"frequency_cm-1": 459, "symmetry": "Ag", "relative_intensity": null, "raman_active": true, "kinetic_energy": "O 95%"}, {"frequency_cm-1": 483, "symmetry": "Ag", "relative_intensity": null, "raman_active": true, "kinetic_energy": "O 93%"}, {"frequency_cm-1": 492, "symmetry": "Au (∥ b)", "relative_intensity": 100, "raman_active": false, "kinetic_energy": "O 80%, Cr 17%", "motion": "stretches Nb–O"}, {"frequency_cm-1": 498, "symmetry": "Ag", "relative_intensity": null, "raman_active": true, "kinetic_energy": "O 84%"}, {"frequency_cm-1": 498, "symmetry": "Bu (⊥ b)", "relative_intensity": 21, "raman_active": false, "kinetic_energy": "O 85%"}, {"frequency_cm-1": 505, "symmetry": "Bu (⊥ b)", "relative_intensity": 16, "raman_active": false, "kinetic_energy": "O 82%, Cr 17%"}, {"frequency_cm-1": 514, "symmetry": "Bg", "relative_intensity": null, "raman_active": true, "kinetic_energy": "O 88%", "motion": "stretches Nb–O"}, {"frequency_cm-1": 608, "symmetry": "Au (∥ b)", "relative_intensity": 4, "raman_active": false, "kinetic_energy": "O 95%", "motion": "stretches Nb–O"}, {"frequency_cm-1": 634, "symmetry": "Bg", "relative_intensity": null, "raman_active": true, "kinetic_energy": "O 98%", "motion": "stretches Nb–O"}, {"frequency_cm-1": 768, "symmetry": "Ag", "relative_intensity": null, "raman_active": true, "kinetic_energy": "O 91%", "motion": "stretches Nb–O"}, {"frequency_cm-1": 772, "symmetry": "Bu (⊥ b)", "relative_intensity": 50, "raman_active": false, "kinetic_energy": "O 93%", "motion": "stretches Nb–O"}, {"frequency_cm-1": 893, "symmetry": "Ag", "relative_intensity": null, "raman_active": true, "kinetic_energy": "O 92%", "motion": "stretches Nb–O"}, {"frequency_cm-1": 895, "symmetry": "Bu (⊥ b)", "relative_intensity": 39, "raman_active": false, "kinetic_energy": "O 94%", "motion": "stretches Nb–O"}]}, "structure": {"cell": {"a": 12.337, "b": 3.871, "c": 6.605, "beta": 107.78}, "sites": [["Cr", "4i", 0.204, 0, 0.32], ["Nb", "4i", 0.1044, 0, 0.7305], ["O", "4i", 0.0545, 0, 0.3624], ["O", "4i", 0.1423, 0, 0.0143], ["O", "4i", 0.2606, 0, 0.643], ["O", "4i", 0.3631, 0, 0.3008]], "relaxed_in": "r²SCAN+U (U = 1 eV on Cr)", "starting_structure": "a calculated one from the Open Quantum Materials Database"}, "ground_state": {"method": "r²SCAN+U", "program": "dft", "energy_above_hull_meV_per_atom": 0, "magnetic_order": "antiferromagnetic"}, "notes_on_the_results": {"notes": ["Those differ slightly, which adds to the error of any difference between the runs, and can by itself fail a check.", "The field's k-mesh was a little too coarse. So HSE06's response is corrected by half of the change that PBEsol+U shows from that mesh to a converged one, since HSE06's electronic permittivity changed by about that share in our tests. Uncorrected, the mean electronic permittivity is 4.51. In our tests HSE06's electronic permittivity was 5% below the measured one in MnO, and 7 to 25% below PBEsol+U's in four oxides.", "The Born charges, as means over directions and each element's atoms, are 3.60 for Cr, 5.94 for Nb and −2.39 for O. A line's dipole needn't follow from the mean Born charges, since their principal values run from −5.06 to −0.75 for O."]}, "run_times": {"this_property": ["r²SCAN+U finite-difference Γ-point phonons with their ground state (24 atoms, 80 k-points, spin-polarised): 6.3 min on 16 vCPUs (AMD EPYC).", "r²SCAN+U single point with Berry-phase polarisation, 25 runs (24 atoms, 8×8×8 k-mesh, spin-polarised): 40 s to 3.5 min each on 16 vCPUs (AMD EPYC), summing to 59 min.", "HSE06 single point (24 atoms, 25 k-points, spin-polarised): 33 s on 16 vCPUs (AMD EPYC).", "HSE06 DFPT permittivity and Born charges with their ground state (24 atoms, 25 k-points, spin-polarised): 43 min on 32 vCPUs (AMD EPYC).", "PBEsol+U single point (24 atoms, 36 k-points, spin-polarised): 14 s on 4 vCPUs (AMD EPYC).", "PBEsol+U single point (24 atoms, 144 k-points, spin-polarised): 15 s on 16 vCPUs (AMD EPYC).", "PBEsol+U single point with band energies, 2 runs (24 atoms, 144 k-points, spin-polarised): 16 s (bands at 21 k-points) and 27 s (bands at 98 k-points) on 16 vCPUs (AMD EPYC).", "PBEsol+U DFPT permittivity and Born charges with their ground state (24 atoms, 25 k-points, spin-polarised): 2.4 min on 16 vCPUs (AMD EPYC).", "PBEsol+U DFPT permittivity and Born charges with their ground state (24 atoms, 80 k-points, further k-points of its own for the field's response, spin-polarised): 86 s on 16 vCPUs (AMD EPYC).", "Together these used 42 vCPU-hours."]}}